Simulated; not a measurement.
{"property": "formation energy and charge levels of a defect in a 2D semiconductor or insulator", "host": "monolayer HfSe₂ (1T)", "formula": "HfSe2", "defect": "Al on a site of Se", "symbol": "Al_Se", "series": ["Atoms on a site of Se, in monolayer HfSe₂, with what is put in changing", "Monolayers with Al on the site of an anion, with the host changing"], "method": "Plane-wave PAW DFT in our DFT code, on a free-standing monolayer that repeats only in its plane, with no symmetry and no vibrations. r²SCAN+rVV10 made 99 rough relaxations in a cell of 36 sites at one k-point, from different sites, remade bonds, random moves and net spins, and from the lowest neutral shapes among 120 relaxations in a learned potential. The search had no starts from the learned potential PET-MAD. In 3,051 other cases its starts gave a neutral form over 0.1 eV (4% of a typical gap) below the other first starts' in 1.0%, and such a form of another defect in 2.4%. That test covered only neutral states. r²SCAN+rVV10 relaxed the lowest few at each charge in the main cell of 108 sites at Γ, and HSE06, which has no dispersion here, relaxed the lowest few of those, and each charge's shape at the next. r²SCAN+rVV10 also tried HSE06's lowest. rev-vdW-DF2 relaxed only r²SCAN+rVV10's lowest, or failing that HSE06's. Each of these three functionals has its own lattice, which is held. Forces were brought under 0.025 eV/Å. The charges from −2 to +2 were tried. The screened hybrid is a single point on HSE06's structure. It is r²SCAN with a share of exact exchange that follows the sheet's calculated screening, from 8% at short range to 100% at long range. Spin–orbit coupling is only in the values that name it, which are single points with any moment along the normal. Each listed charge's lowest state in the main cell was tested by our DFT code's search for lower electronic states. A charged cell is corrected to a lone defect by our own form of the dielectric-slab correction (after Komsa and others, Phys. Rev. X 4, 031044), with r²SCAN+rVV10's static polarisabilities and the far atoms' potentials.", "lab_check_and_known_error": "This kind missed its lab check for levels, sites and ionisation energies, and passed it for the type of doping. The levels were measured by tunnelling in Mo and W dichalcogenides on substrates, while these sheets are free, and are themselves uncertain by 0.1 to 0.35 eV. With spin–orbit shifts added, HSE06's one-electron levels missed 21 measured depths by 0.30 eV on average (14% of the gap, against a mark of 10%), mostly by being shallower, and ordered 87% of clearly different pairs rightly. Its charge transition levels missed 12 by 0.29 eV (15%), the screened hybrid's by 0.27 (14%), and both ordered only 55% rightly. HSE06 had the measured type of doping in 24 of 26 cases, and the site, shape or spin in 10 of 14, some of them measured on thicker crystals, and two hosts' ionisation energies missed by 3% on average. Before doubtful measurements were set aside those were 25 of 29, 10 of 15 and, for three hosts, 6%. No formation energy was checked against a measurement. In r²SCAN+rVV10, and mostly in Mo and W dichalcogenides, a cell about twice as large moved formation energies and levels by 0.02 eV on average (under 1% of the mean energy or gap), though a shallow carrier's can move by 0.2. In that functional VASP repeated 49 formation energies to 0.02 eV on average (0.7% of their mean size), and 99 levels to under 0.01 eV (0.3% of the gap). In 59 cases from across this kind, a search with three times the starts found an HSE06 state that was over 0.1 eV lower (4% of a typical gap) at 10 of 195 charges, by up to 0.85 eV, though at none in a Mo or W dichalcogenide.", "definitions": "A defect counts as named while its guests stay near their sites and no other atom leaves its own by most of a bond. Other defects of the same atoms, such as swaps, weren't searched in full. Charge transition levels are thermodynamic, between the lowest shapes and spins found at each charge, and include the weakly screened energy of charging a sheet in vacuum. Of the band gaps, only the screened hybrid's and G₀W₀'s have that energy too, so a level just beyond another method's edge (a negative depth) can be inside a free sheet's gap. The screened hybrid's depths can be a few tenths of an eV too large, as its gap is mostly wider than G₀W₀'s and lacks spin–orbit coupling. A substrate or a dielectric would narrow the gap, and make donors and acceptors shallower. A carrier spreads over the cell if its mean weight on the outer half of the atoms is over 60% of that on all. A charge that is only such a carrier isn't counted, and a method that doesn't hold a charge has no value for its levels. A defect that is positive at mid-gap acts as a donor, and one that is negative as an acceptor, while a neutral one may still be a deep trap. There two charges are given where a level lies within 0.1 eV, and a neutral defect's spread carrier counts as given up. The screening length is 2π times the in-plane polarisability. One-electron levels are Kohn–Sham eigenvalues above that method's valence band, aligned by the far atoms with no charge correction. They're among the ten bands on either side of the last filled one, less those that spread over the cell. Without spin or spin–orbit coupling each holds two electrons. HSE06's solid reservoirs have r²SCAN+rVV10's cells, which are scaled to its own minimum unless they hold layers, chains or molecules. In a limit that is rich in one of the host's elements, the monolayer sets the other's, and no further compound is considered. A method in which the monolayer is unstable against its elements has no such limits. Heights count from the bent sheet, and nearest atoms are in Å from the defect's middle, with z along the normal. Moments are Hirshfeld's. A small v is a vacancy.", "notes": ["Al_Se(+1) has a spin that may depend on the cell and its k-point, since carriers spread over the cell.", "Al_Se(0) has another spin within 0.05 eV in HSE06, so its spin is undecided.", "At the charge -2, HSE06 didn't hold a further electron at the defect.", "The charge +3 wasn't tried, and may be stable too.", "In the screened hybrid the charge -1 is stable over less than 0.15 eV, which is within the method's error."], "host_values": {"lattice_constants_Å": {"HSE06": [3.771], "r²SCAN+rVV10": [3.755], "rev-vdW-DF2": [3.75]}, "bonds_in_HSE06_Å": {"Hf–Se": [2.68]}, "band_gap_eV": {"HSE06": 1.36, "screened hybrid": 2.06, "r²SCAN+rVV10": 0.95, "rev-vdW-DF2": 0.57, "r²SCAN+rVV10 with spin–orbit coupling": 0.78, "G₀W₀ from r²SCAN, on HSE06's structure": 2.03}, "valence_band_from_the_vacuum_eV": {"HSE06": -6.14, "screened hybrid": -6.49, "r²SCAN+rVV10": -5.9, "rev-vdW-DF2": -5.69, "r²SCAN+rVV10 with spin–orbit coupling": -5.71}, "static_screening_length_in_r²SCAN+rVV10_Å": 133.8, "formation_energy_eV_per_formula_unit": {"HSE06": -4.65, "r²SCAN+rVV10": -4.4, "rev-vdW-DF2": -3.82}}, "formation_energy_when_neutral_eV": {"caution": "Some of these results are doubtful; see the notes after them.", "from fcc Al and solid Se (P3_121)": {"HSE06": 4.73, "r²SCAN+rVV10": 4.57, "rev-vdW-DF2": 3.66}, "on the two limits": "They are lower bounds, since a guest's own compounds with the host's elements may form first, which can raise them by several eV.", "Hf-rich, with Al from fcc Al": {"HSE06": 2.41, "r²SCAN+rVV10": 2.37, "rev-vdW-DF2": 1.75}, "Se-rich, with Al from fcc Al": {"HSE06": 4.73, "r²SCAN+rVV10": 4.57, "rev-vdW-DF2": 3.66}, "notes_on_the_results": {"caution": ["A carrier spreads over the cell, so this value depends on the cell's size. In r²SCAN+rVV10 it moves by +0.31 eV from Γ to the zone's boundary."]}}, "charge_with_the_Fermi_level_at_mid_gap": {"HSE06": "+2", "screened hybrid": "+2", "r²SCAN+rVV10": "+2 or +1", "rev-vdW-DF2": "+1"}, "charges_stable_within_the_gap": {"HSE06": [2, 1, 0], "screened hybrid": [2, 1, 0, -1]}, "charge_transition_levels": [{"transition": "(+2/+1)", "caution": "Some of these results are doubtful; see the notes after them.", "from_the_vacuum_eV": {"HSE06": -5.3, "screened hybrid": -5.32, "r²SCAN+rVV10": -5.44, "rev-vdW-DF2": -5.6, "r²SCAN+rVV10 with spin–orbit coupling": -5.42}, "above_the_valence_band_eV": {"HSE06": 0.83, "screened hybrid": 1.17, "r²SCAN+rVV10": 0.46, "rev-vdW-DF2": 0.09, "r²SCAN+rVV10 with spin–orbit coupling": 0.29}, "below_the_conduction_band_eV": {"HSE06": 0.53, "screened hybrid": 0.88, "r²SCAN+rVV10": 0.49, "rev-vdW-DF2": 0.48, "r²SCAN+rVV10 with spin–orbit coupling": 0.49}, "notes_on_the_results": {"caution": ["A carrier spreads over the cell, so this is a shallow, band-like level whose depth is mostly set by the cell's size, above all in the screened hybrid. In r²SCAN+rVV10 it moves by +0.09 eV from Γ to the zone's boundary."]}}, {"transition": "(+1/0)", "caution": "Some of these results are doubtful; see the notes after them.", "from_the_vacuum_eV": {"HSE06": -5.0, "screened hybrid": -5.0, "r²SCAN+rVV10": -5.14, "rev-vdW-DF2": -5.31, "r²SCAN+rVV10 with spin–orbit coupling": -5.12}, "above_the_valence_band_eV": {"HSE06": 1.13, "screened hybrid": 1.49, "r²SCAN+rVV10": 0.76, "rev-vdW-DF2": 0.38, "r²SCAN+rVV10 with spin–orbit coupling": 0.59}, "below_the_conduction_band_eV": {"HSE06": 0.23, "screened hybrid": 0.56, "r²SCAN+rVV10": 0.19, "rev-vdW-DF2": 0.19, "r²SCAN+rVV10 with spin–orbit coupling": 0.19}, "notes_on_the_results": {"caution": ["A carrier spreads over the cell, so this is a shallow, band-like level whose depth is mostly set by the cell's size, above all in the screened hybrid. In r²SCAN+rVV10 it moves by +0.02 eV from Γ to the zone's boundary."]}}, {"transition": "(0/-1)", "caution": "Some of these results are doubtful; see the notes after them.", "from_the_vacuum_eV": {"HSE06": -4.4, "screened hybrid": -4.56}, "above_the_valence_band_eV": {"HSE06": 1.73, "screened hybrid": 1.93}, "below_the_conduction_band_eV": {"HSE06": -0.37, "screened hybrid": 0.13}, "notes_on_the_results": {"caution": ["A carrier spreads over the cell at one of the two charges, so this value depends on the cell's size. At the charge -1 the carrier is lower when spread over the cell in HSE06, where a higher state that holds it is counted."]}}], "agreement_of_the_methods": "HSE06, r²SCAN+rVV10 and rev-vdW-DF2 agree on the sign of the formation energy from the elements, and span 1.07 eV, or 23% of the largest. HSE06, screened hybrid, r²SCAN+rVV10 and rev-vdW-DF2 disagree on its charge at mid-gap, though a level lies close to there. From the vacuum, the 4 functionals' (+2/+1) levels span 0.30 eV, or 22% of HSE06's gap. From the vacuum, the 4 functionals' (+1/0) levels span 0.31 eV, or 23% of HSE06's gap. From the vacuum, the 2 functionals' (0/-1) levels span 0.16 eV, or 12% of HSE06's gap.", "states": [{"charge": 2, "method": "HSE06", "net_spin_μB": 1, "structure": "One Al lies 0.57 Å outwards and 1.28 Å sideways from a site of Se, with 2 Se at 2.65 Å and 2 Hf at 3.12 Å. From it, that site's other neighbours are 1 Hf at 4.33 Å. The sheet bends by 0.3 Å across the cell.", "largest_moments_μB": ["Al 0.52", "Hf 0.12", "Hf 0.12"], "Bader_charges_e": ["Al +0.54"], "one_electron_levels_in_the_gap_eV": {"HSE06": ["0.57: up, filled, 46% on Al, 30% on Hf, 25% on Se"], "r²SCAN+rVV10 with spin–orbit coupling": ["0.29: filled"]}, "charge_correction_eV": 1.79, "nearest_atoms": ["Al 0.55 -0.32 1.85", "Se 1.28 -2.81 1.30", "Se 3.07 0.30 1.30", "Hf -2.65 1.53 -0.40", "Hf -0.55 -1.99 -0.54", "Hf 1.45 1.47 -0.54", "Se 1.29 3.39 1.28", "Se -2.29 -2.81 1.28", "Se -2.40 3.46 1.36", "Se -4.20 0.34 1.36", "Hf 3.26 -1.88 -0.32", "Se 1.39 -0.80 -1.93", "Se -0.60 2.48 -1.80", "Se -2.45 -0.72 -1.80"], "next_states_found": [{"higher_by_eV": {"HSE06": 0.08}, "net_spin_μB": 1, "structure": "One Al lies 0.54 Å outwards and 1.08 Å sideways from a site of Se, with 2 Se at 2.71 Å and 1 Hf at 2.92 Å. From it, that site's other neighbours are 2 Hf at 3.75 and 3.77 Å. The sheet bends by 0.4 Å across the cell."}]}, {"charge": 1, "method": "HSE06", "net_spin_μB": 2, "structure": "One Al lies 0.53 Å outwards and 1.30 Å sideways from a site of Se, with 2 Se at 2.63 Å and 2 Hf at 3.08 Å. From it, that site's other neighbours are 1 Hf at 4.34 Å. The sheet bends by 0.3 Å across the cell.", "largest_moments_μB": ["Al 0.53", "Hf 0.16", "Hf 0.16", "Hf 0.07", "Hf 0.07", "Hf 0.07"], "Bader_charges_e": ["Al +0.53"], "electrons_spread_over_the_cell": 1, "one_electron_levels_in_the_gap_eV": {"HSE06": ["0.54: up, filled, 46% on Al, 29% on Hf, 25% on Se"], "r²SCAN+rVV10 with spin–orbit coupling": ["0.25: filled"]}, "charge_correction_eV": 0.48, "nearest_atoms": ["Al 0.56 -0.33 1.86", "Se 1.28 -2.81 1.36", "Se 3.08 0.29 1.36", "Hf -0.55 -1.98 -0.50", "Hf 1.44 1.46 -0.49", "Hf -2.67 1.54 -0.36", "Se -2.31 -2.81 1.31", "Se 1.28 3.41 1.31", "Se -2.41 3.48 1.38", "Se -4.22 0.35 1.38", "Hf 3.25 -1.88 -0.27", "Se 1.38 -0.80 -1.89", "Se -0.61 2.48 -1.76", "Se -2.45 -0.71 -1.77"], "next_states_found": [{"higher_by_eV": {"HSE06": 0.1}, "net_spin_μB": 2, "structure": "One Al lies 0.54 Å outwards and 1.09 Å sideways from a site of Se, with 2 Se at 2.71 Å and 1 Hf at 2.91 Å. From it, that site's other neighbours are 2 Hf at 3.76 and 3.78 Å. The sheet bends by 0.3 Å across the cell."}, {"higher_by_eV": {"HSE06": 0.12}, "net_spin_μB": 0, "structure": "One Al lies 0.56 Å outwards and 1.01 Å sideways from a site of Se, with 2 Se at 2.68 and 2.73 Å and 2 Hf at 3.02 and 3.49 Å. From it, that site's other neighbours are 1 Hf at 3.62 Å. The sheet bends by 0.4 Å across the cell."}]}, {"charge": 0, "method": "HSE06", "net_spin_μB": 3, "structure": "One Al lies 0.53 Å outwards and 1.30 Å sideways from a site of Se, with 2 Se at 2.64 Å and 2 Hf at 3.08 Å. From it, that site's other neighbours are 1 Hf at 4.34 Å. The sheet bends by 0.2 Å across the cell.", "largest_moments_μB": ["Al 0.54", "Hf 0.18", "Hf 0.18", "Hf 0.10", "Hf 0.10", "Hf 0.10", "Hf 0.06"], "Bader_charges_e": ["Al +0.51"], "electrons_spread_over_the_cell": 2, "one_electron_levels_in_the_gap_eV": {"HSE06": ["0.49: up, filled, 46% on Al, 29% on Hf, 25% on Se"], "r²SCAN+rVV10 with spin–orbit coupling": ["0.20: filled"]}, "nearest_atoms": ["Al 0.56 -0.33 1.87", "Se 1.28 -2.82 1.38", "Se 3.08 0.30 1.37", "Hf -0.55 -1.99 -0.47", "Hf 1.45 1.47 -0.47", "Hf -2.67 1.54 -0.34", "Se 1.28 3.42 1.33", "Se -2.32 -2.82 1.33", "Se -2.42 3.48 1.39", "Se -4.23 0.35 1.39", "Hf 3.25 -1.88 -0.25", "Se 1.38 -0.80 -1.87", "Se -0.61 2.48 -1.75", "Se -2.45 -0.71 -1.75"], "next_states_found": [{"higher_by_eV": {"HSE06": 0.0}, "net_spin_μB": 1, "structure": "One Al lies 0.52 Å outwards and 1.34 Å sideways from a site of Se, with 2 Se at 2.62 Å and 2 Hf at 3.05 Å. From it, that site's other neighbours are 1 Hf at 4.37 Å. The sheet bends by 0.2 Å across the cell."}, {"higher_by_eV": {"HSE06": 0.11}, "net_spin_μB": 1, "structure": "One Al lies 0.51 Å outwards and 1.08 Å sideways from a site of Se, with 2 Se at 2.70 Å and 1 Hf at 2.90 Å. From it, that site's other neighbours are 2 Hf at 3.70 and 3.73 Å. The sheet bends by 0.3 Å across the cell. Its moments are opposed (a broken-symmetry state), so this isn't a true gap between multiplets."}]}, {"charge": -1, "method": "HSE06", "net_spin_μB": 2, "structure": "One Al lies 0.33 Å outwards from a site of Se, with 3 Hf at 2.84 Å.", "largest_moments_μB": ["Al 0.70", "Hf 0.28", "Hf 0.28", "Hf 0.28"], "Bader_charges_e": ["Al -0.32"], "one_electron_levels_in_the_gap_eV": {"HSE06": ["0.64 (×3): up, filled, 36% on Hf, 35% on Se, 29% on Al", "0.91: down, filled, 48% on Hf, 30% on Se, 21% on Al"]}, "charge_correction_eV": 0.42, "nearest_atoms": ["Al 0.00 0.00 1.83", "Hf -1.81 1.05 -0.10", "Hf 1.81 1.05 -0.10", "Hf 0.00 -2.09 -0.10", "Se 1.86 -3.22 1.51", "Se -1.86 -3.22 1.51", "Se -1.86 3.22 1.52", "Se 3.72 0.00 1.51", "Se 1.86 3.22 1.52", "Se -3.72 0.00 1.52", "Se 0.00 2.24 -1.66", "Se 1.94 -1.12 -1.66", "Se -1.94 -1.12 -1.66"], "next_states_found": [{"higher_by_eV": {"HSE06": 0.09}, "net_spin_μB": 0, "structure": "One Al lies 0.32 Å outwards from a site of Se, with 3 Hf at 2.79 (×2) and 2.93 Å."}]}], "lowest_neutral_shapes_of_the_search": [{"method": "r²SCAN+rVV10, roughly, in the small cell", "above_the_lowest_eV": 0.0, "net_spin_μB": 3, "structure": "One Al lies 0.32 Å outwards from a site of Se, with 3 Hf at 2.93 and 2.95 (×2) Å."}, {"method": "r²SCAN+rVV10, roughly, in the small cell", "above_the_lowest_eV": 0.05, "net_spin_μB": 1, "structure": "One Al lies 0.43 Å outwards and 1.33 Å sideways from a site of Se, with 2 Se at 2.61 and 2.66 Å and 2 Hf at 2.96 Å. From it, that site's other neighbours are 1 Hf at 4.28 Å."}, {"method": "r²SCAN+rVV10, roughly, in the small cell", "above_the_lowest_eV": 0.16, "net_spin_μB": 1, "structure": "One Al lies 0.48 Å outwards and 1.03 Å sideways from a site of Se, with 2 Se at 2.74 and 2.76 Å and 2 Hf at 2.84 and 3.54 Å. From it, that site's other neighbours are 1 Hf at 3.60 Å."}, {"method": "r²SCAN+rVV10, roughly, in the small cell", "above_the_lowest_eV": 0.24, "net_spin_μB": 1, "structure": "One Al lies 0.32 Å inwards and 1.28 Å sideways from a site of Se, with 3 Se at 2.62, 2.69 and 2.77 Å and 3 Hf at 2.74, 2.77 and 3.37 Å. From it, that site's other neighbours are 1 Hf at 3.81 Å."}], "run_times": ["r²SCAN+rVV10 single point in our DFT code (36 atoms): 17 s on 4 vCPUs (AMD EPYC).", "r²SCAN+rVV10 rough relaxations of the search, up to eight in turn, in our DFT code, 21 runs (36 atoms): 103 to 2,428 s each on 4 vCPUs (AMD EPYC 9755).", "relaxations with a learned potential, and not DFT (36 atoms): 7 s on one shared H100.", "r²SCAN+rVV10 single point in our DFT code, 5 runs (108 atoms): 53 to 414 s each on 16 vCPUs (AMD EPYC, AMD EPYC 9755).", "r²SCAN+rVV10 relaxation in our DFT code, 17 runs (108 atoms): 335 to 1,549 s each on 16 vCPUs (AMD EPYC 9755).", "HSE06 single point in our DFT code (108 atoms): 14 s on one H200.", "HSE06 relaxation in our DFT code, 14 runs (108 atoms): 18 to 155 s each on one H100.", "HSE06 search for a lower electronic state in our DFT code, 6 runs (108 atoms): 43 to 96 s each on one H100.", "r²SCAN+rVV10 search for a lower electronic state in our DFT code, 5 runs (108 atoms): 683 to 1,933 s each on 16 vCPUs (AMD EPYC 9755, Intel Xeon 6975P-C).", "screened hybrid single point in our DFT code (108 atoms): 35 s on one H200.", "screened hybrid single point with a search for a lower electronic state in our DFT code, 4 runs (108 atoms): 142 to 223 s each on one H100.", "rev-vdW-DF2 single point in our DFT code (108 atoms): 38 s on 16 vCPUs (AMD EPYC).", "rev-vdW-DF2 relaxation with a search for a lower electronic state in our DFT code, 4 runs (108 atoms): 574 to 1,403 s each on 16 vCPUs (AMD EPYC 9755).", "r²SCAN+rVV10 spin–orbit single point in our DFT code (108 atoms): 21 s on one H100.", "r²SCAN+rVV10 spin–orbit single point with a search for a lower electronic state in our DFT code, 3 runs (108 atoms): 56 to 74 s each on one H100."]}